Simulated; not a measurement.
{"material": "amorphous Hf₅₆Si₂₇Al₁₇ oxynitride with 6% N", "nominal_atomic_percent": {"Al": 5.95, "Hf": 19.59, "N": 3.9, "O": 61.12, "Si": 9.44}, "how_its_cells_were_made": "The learned potential PET-MAD-S 1.6 cooled 6 melts of about 101 atoms (starting temperature 4100 to 4500 K) at 90 to 99 K/ps, with its pressure corrected to DFT's, to 45% of their starting temperature, and then to 300 K in a few ps. VASP, in r²SCAN+rVV10 without spin, then relaxed each glass's atoms and volume at 0 K. Springs kept the hot anions from pairing. So fast a quench leaves more disorder than a real glass has, and the composition may really crystallise or unmix.", "cells": 6, "density": {"method": "The volume that VASP's r²SCAN+rVV10 gave after the learned potential's quench.", "known_error": "It was 4% from the measured density (root mean square) in 45 oxide glasses and dense films.", "g_per_cm3": 6.67}, "thermal_conductivity": {"method": "Calculated by the harmonic theory of Allen and Feldman, in r²SCAN+rVV10 without spin, by our plane-wave PAW DFT code. That relaxed each cell's atoms again at its volume, to 0.003 eV/Å, and found its force constants by perturbation theory, at 500 eV and Γ. They were interpolated to 4×4×4 wavevectors, with the long-ranged forces of the Born charges. A mode's diffusivity sums its couplings to the others by the heat flux, and we gave that sum's delta function a Gaussian's standard deviation of 1.3 meV, which is four spacings of the lower half of the modes. The modes have Bose–Einstein statistics, and the structure is frozen at every temperature. Anharmonicity, the long free paths of sound waves, any electrons' heat and a film's interfaces are left out.", "known_error": "It usually reads low, and it failed its check on films. For about 55 bulk oxide glasses at room temperature, it gave a median 0.8 of the measured value, and 0.65 to 1.1 for eight in ten. About a quarter of those were measured as diffusivities, which we multiplied by our own heat capacities. For 19 oxide and nitride films the median was 0.8 too, but that range was 0.5 to 1.6, and it predicted the changes between one laboratory's films no better than assuming none. In–Zn and In–Ga–Zn oxides read 0.45 to 0.75, and no oxide of Hf or Zr could be checked. Other temperatures are nearly unchecked, and the cold values can be much lower still, as Si₃N₄'s was at 100 K.", "numerical_tests": "In tests on three to fourteen oxide cells each, other k-points, a higher cutoff or HSE06 moved the value at 300 K by under 2%. Twice the atoms moved Al₂O₃'s by 2%, and SiO₂'s by −1 ± 8%. VASP's force constants, with our own sum, agreed within 3% in two cells.", "cautions": ["Some of these results are doubtful; see the notes after them."], "at_300_k_w_per_m_k": 0.732, "its_standard_error_over_the_cells": 0.01, "by_cell_at_300_k_w_per_m_k": {"1": 0.764, "2": 0.741, "3": 0.758, "4": 0.685, "5": 0.741, "6": 0.702}, "thermal_diffusivity_at_300_k_mm2_per_s": 0.315, "by_temperature_w_per_m_k": {"100 K": 0.347, "150 K": 0.485, "200 K": 0.592, "250 K": 0.672, "300 K": 0.732, "400 K": 0.811, "500 K": 0.857, "600 K": 0.886}, "notes_on_the_results": {"cautions": ["In cell 5, some interpolated modes away from Γ are imaginary, and are left out."]}}, "minimum_thermal_conductivity": {"method": "Cahill and Pohl's formula, for comparison, with the speeds of sound from Voigt's averages of VASP's r²SCAN+rVV10 elastic constants. For those a learned potential proposed how the ions follow a strain.", "known_error": "For about 75 oxides and nitrides, the value at 300 K was a median 1.0 times the measured one, and 0.7 to 1.6 for eight in ten. Such cells' Young's moduli average about a fifth under the measured ones, so the speeds are probably a tenth low.", "longitudinal_and_transverse_speeds_km_per_s": [5.21, 2.76], "at_300_k_w_per_m_k": 0.99, "at_high_temperature_w_per_m_k": 1.1}, "thermodynamics": {"method": "Our harmonic sums over the same r²SCAN+rVV10 modes of our DFT code, at constant volume.", "known_error": "They weren't checked against measurements. They leave out anharmonicity, expansion, the glass transition and the configurational entropy.", "heat_capacity_j_per_g_k": {"100 K": 0.135, "150 K": 0.206, "200 K": 0.265, "250 K": 0.312, "300 K": 0.348, "400 K": 0.398, "500 K": 0.428, "600 K": 0.448}, "vibrational_entropy_at_300_k_j_per_k_and_mole_of_atoms": 17.4, "zero_point_energy_mev_per_atom": 81.3}, "vibrations": {"method": "Our sums over the same harmonic r²SCAN+rVV10 modes and Allen–Feldman diffusivities of our DFT code, with the cells pooled. A participation ratio is 1 where all atoms share a mode's energy equally.", "known_error": "They weren't checked against measurements. In four cells of various glasses, VASP's wavenumbers agreed within about 5 cm⁻¹ (root mean square). So small a cell describes the lowest band poorly, and overstates a localised mode's participation ratio.", "columns": ["per cent of the modes", "their mean diffusivity in mm²/s", "per cent of the conductivity at 300 K", "their mean participation ratio at Γ", "per cent of the infrared intensity at Γ, by the Born charges of every cell"], "by_wavenumber_per_cm": {"0 to 100": [7.9, 0.56, 20.1, 0.19, 0.5], "100 to 200": [15.7, 0.346, 23.8, 0.28, 3.6], "200 to 300": [14.1, 0.283, 16.3, 0.38, 9.5], "300 to 400": [13.0, 0.282, 13.4, 0.38, 11.0], "400 to 500": [12.1, 0.267, 10.2, 0.34, 14.3], "500 to 600": [10.9, 0.26, 7.5, 0.31, 16.6], "600 to 700": [7.7, 0.27, 4.5, 0.27, 10.7], "700 to 800": [5.6, 0.209, 2.0, 0.17, 8.5], "800 to 900": [4.9, 0.165, 1.1, 0.13, 8.6], "900 to 1000": [4.4, 0.142, 0.6, 0.1, 8.3], "1000 to 1100": [2.9, 0.123, 0.3, 0.07, 6.2], "1100 to 1200": [0.7, 0.148, 0.1, 0.04, 2.0]}}, "dielectric_response": {"method": "Perturbation theory in r²SCAN+rVV10 by our DFT code, on a shifted 2×2×2 mesh, with the ions' part from the harmonic modes at Γ. One soft mode can dominate that part in a cell, so these are medians over every cell.", "known_error": "These weren't themselves checked against measurements. In 356 oxide cells both constants were a median 2% above those of a method in VASP, whose static constant erred by about 25% against measured oxides. That one was 1.6 to 1.8 times too high for five of nine films with much La or Zr, and only 0.4 to 0.6 of the four highest measured constants, those of Nb₂O₅, SrTa₂O₆, LaLuO₃ and a bismuth borate.", "electronic_dielectric_constant": 3.67, "static_dielectric_constant": 13.0, "mean_born_charges_e": {"Al": 2.97, "Hf": 4.75, "N": -2.58, "O": -2.19, "Si": 3.44}}, "run_times": ["r²SCAN+rVV10 relaxation, perturbation theory with a field and Allen–Feldman sums in our DFT code, 6 runs (100 to 103 atoms): 642 to 750 s each on 16 vCPUs (AMD EPYC)."]}